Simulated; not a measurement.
{"formula": "La2NiPdP2", "space_group": "P-6m2", "property": "orbital make-up of the electronic states", "method": {"name": "r²SCAN, with Löwdin's projections of the states", "program": "our DFT code", "known_error": "In our tests on 61 crystals, our DFT code and VASP agreed within 0.05 eV on a centre and 1 point on a share nine times in ten, but another choice of orbitals often changes a share by 10 to 60% of itself, and typically moves a centre by 0.1 eV, or by 0.3 for an early metal's d and 0.7 for a metal's p."}, "notes": ["Our DFT code projects the states on free atoms' orbitals, made orthogonal by Löwdin's method, and our own script averages over energy, so counts and shares are approximate.", "A shell's centre is the mean energy of the middle 80% of its filled states, over all its element's atoms, and its marks are the means around their 10% and 90% points. Its count includes its share of the bonds, so a formally empty shell has one too.", "Energies are from the Fermi level, and states are counted down to −12 eV, or −17 for La 5d and P 3p. A shell may have gaps between its marks, so its centre is a mean and needn't be a level. Weight in a distant band can pull a mark far out, and the centre too.", "Densities of states are of both spins, and are converged to about 5%, except beside narrow peaks and in dips. Those at the Fermi level are averaged over about 0.1 eV, so beside a steep edge they take in its tail.", "The rest of the states lies in shells that aren't named, such as most elements' outer s, or in no orbital, as between the atoms. Most metals' empty p shells aren't projected on, so their neighbours' counts and shares take in part of that weight.", "The d shell of La is wide enough to take in part of the neighbours' states, so its weight in the filled states and at the Fermi level can be too high.", "The f shell of La is empty in the free atom, so its count is mixed in from other states, and its weight in the filled states and at the Fermi level depends much on the projection."], "values": {"filled_shells": {"La 5d": {"electrons_per_atom": 2.1, "centre_eV": -3.03, "lower_mark_eV": null, "upper_mark_eV": -0.8}, "La 4f": {"electrons_per_atom": 0.2, "centre_eV": -2.15, "lower_mark_eV": -5.2, "upper_mark_eV": -0.6}, "Ni 3d": {"electrons_per_atom": 8.9, "centre_eV": -1.89, "lower_mark_eV": -3.3, "upper_mark_eV": -1.0}, "Pd 4d": {"electrons_per_atom": 9.2, "centre_eV": -3.85, "lower_mark_eV": -5.4, "upper_mark_eV": -1.9}, "P 3p": {"electrons_per_atom": 3.8, "centre_eV": -3.46, "lower_mark_eV": -5.4, "upper_mark_eV": -1.1}}, "states_at_the_fermi_level_per_eV_per_atom": 0.27, "mean_states_per_eV_per_atom_in_ranges_from_the_fermi_level": {"−1.5 to 0 eV": 0.68, "−0.3 to 0 eV": 0.2, "0 to 0.3 eV": 0.58, "0 to 1.5 eV": 0.46}, "shares_at_the_fermi_level_percent": {"La 5d": 55, "P 3p": 15, "Pd 4d": 8, "Ni 3d": 6, "La 4f": 4, "the rest": 12}, "states_at_the_fermi_level_per_eV_per_atom_of_its_element": {"La 5d": 0.45, "La 4f": 0.036, "Ni 3d": 0.1, "Pd 4d": 0.13, "P 3p": 0.12}}, "structure": {"cell": {"a": 4.148, "c": 8.142}, "sites": [["La", "2g", 0, 0, 0.2443], ["Ni", "1c", "1/3", "2/3", 0], ["Pd", "1f", "2/3", "1/3", 0.5], ["P", "1d", "1/3", "2/3", 0.5], ["P", "1e", "2/3", "1/3", 0]], "relaxed_in": "r²SCAN", "starting_structure": "a calculated one from the Open Quantum Materials Database"}, "ground_state": {"method": "r²SCAN", "program": "our DFT code", "energy_above_hull_meV_per_atom": 26, "magnetic_order": "none"}, "notes_on_the_results": {"notes": ["Part of La 5d lies far down, among the s bands, which pull its lower mark down to −8.2 eV, so that isn't given as a value.", "Within 1.5 eV of the Fermi level the density of states, per eV and atom and averaged over about 0.1 eV, is highest (1.39) at −1.05 eV. It stays above half of that from −2.38 to −0.88 eV, which reaches beyond those 1.5 eV. Within 1.5 eV of the Fermi level it is lowest (0.13) at +1.30 eV."]}, "run_times": {"this_property": ["Our DFT code, r²SCAN single point with density of states (6 atoms, 500 k-points, 2,592-point k-mesh for the density of states): 41 s on 4 vCPUs (AMD EPYC)."]}}